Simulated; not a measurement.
{"formula": "SrNi5P3", "space_group": "Cmcm", "property": "vacancy", "of": {"defect": "Ni vacancy", "site": ["Ni", "4a", 0, 0, 0], "charge": 0}, "method": {"name": "r²SCAN supercell, relaxed in a fixed cell", "program": "dft", "known_error": "In 25 pure metals the vacancy's energy was 0.3 eV from the measured one on average and up to 1.1 eV off; no alloy or metallic compound was checked, and of magnetic compounds only two oxides, whose O vacancies were 0.3 and 0.9 eV too high."}, "notes": ["It is in a supercell of 90 atoms that repeats every 10.7 Å.", "In the compound the chemical potential of Ni is at most its element's, and wherever it is lower, the vacancy costs less by as much.", "An element's sites are numbered in the order in which the structure lists them."], "values": {"formation_energy_with_its_atom_put_in_its_element_eV": 0.94, "the_same_with_no_atom_moved_eV": 1.12, "element_as": "ferromagnetic fcc Ni (space group Fm-3m)", "change_of_net_moment_muB": 0.0}, "structure": {"cell": {"a": 3.587, "b": 11.677, "c": 11.522}, "sites": [["Sr", "4c", 0, 0.1627, 0.25], ["Ni", "4a", 0, 0, 0], ["Ni", "8f", 0, 0.1975, 0.5676], ["Ni", "8f", 0, 0.4506, 0.1449], ["P", "4c", 0, 0.8855, 0.25], ["P", "8f", 0, 0.381, 0.5365]], "relaxed_in": "r²SCAN", "starting_structure": "a calculated one from the Materials Project"}, "ground_state": {"method": "r²SCAN", "program": "dft", "energy_above_hull_meV_per_atom": 0, "magnetic_order": "none"}, "notes_on_the_results": {"notes": ["Of the sites that DFT relaxed, the cheapest is Ni1.", "Relaxing moves the nearest atoms: 4 P by under 0.01 Å; 6 Ni by 0.01 to 0.14 Å inwards.", "A learned potential (PET-OMat) gave DFT its first guesses, and found no other low minimum by pushing the atoms around this vacancy. Also relaxed: Ni2, 0.11 eV higher (its largest move is Ni's 0.12 Å); Ni3, 0.29 eV higher (its largest move is Ni's 0.12 Å). Part of that comparison is only on the relaxation's coarser k-points."]}, "run_times": {"this_property": ["The learned potential PET-OMat, relaxations of a supercell with a vacancy (89 atoms, 3 defect positions): 69 s on 16 vCPUs (AMD EPYC).", "r²SCAN relaxation in a fixed cell, 4 runs (16 k-points, 4 steps): from 50 s (90 atoms) to 1.8 min (89 atoms) on 16 vCPUs (Intel Xeon), summing to 5.5 min.", "r²SCAN single point, 12 runs: from 30 s (89 atoms, 16 k-points) to 9.1 min (89 atoms, 128 k-points) on 16 vCPUs, summing to 32 min.", "r²SCAN single point (18 atoms, 80 k-points): 23 s on 4 vCPUs (Intel Xeon).", "Together these used 10 vCPU-hours.", "Its runs, timed or not, include those on the perfect crystal, but not any shared ones behind its element's energy."]}}